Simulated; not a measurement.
{"formula": "RbS2IO8", "space_group": "C2/m", "property": "band gap under pressure", "method": {"name": "r²SCAN, from cells of slightly less and more volume with the shape and atoms relaxed, at 0 K", "program": "dft", "known_error": "In our tests of r²SCAN on nine mostly stiff crystals without moments, the gap's dE/d ln V was on average 1.0 eV from the measured one and its dE/dP 7 meV per GPa, though a soft crystal's error per GPa can be many times that."}, "notes": ["The slopes leave out spin–orbit coupling, which can change them.", "The remaining notes are on the crystal's structure and ground state.", "The gap in r²SCAN is typically 20 to 30% too narrow, by our tests."], "caution": "Some of these results are doubtful; see the notes after them.", "structure": {"cell": {"a": 11.274, "b": 5.21, "c": 8.809, "beta": 123.43}, "sites": [["Rb", "2a", 0, 0, 0], ["S", "4i", 0.4064, 0, 0.2282], ["I", "2c", 0, 0, 0.5], ["O", "4i", 0.2988, 0, 0.268], ["O", "4i", 0.3628, 0, 0.0406], ["O", "8j", 0.0075, 0.269, 0.3209]], "relaxed_in": "r²SCAN", "starting_structure": "a calculated one from the Alexandria database"}, "values": {"gap_slope_with_pressure_meV_per_GPa": -10.6, "gap_slope_with_log_volume_eV": 0.11, "least_direct_gap_slope_with_log_volume_eV": 0.33, "hydrostatic_bulk_modulus_GPa": 9.9}, "ground_state": {"method": "r²SCAN", "program": "dft", "energy_above_hull_meV_per_atom": 0, "band_gap_eV": 3.16, "band_gap_with_spin_orbit_eV": 3.09, "magnetic_order": "none"}, "notes_on_the_results": {"notes": ["With 2% less and more volume (steps of 0.02 in ln V), and the shape and atoms relaxed, the pressure changes by +0.19 and −0.20 GPa, which is a bulk modulus of 9.9 GPa. Each 1% of volume changes a by 1.08%, b by 0.02% and c by 0.43%, and the angles too.", "The r²SCAN gap changes by −3 meV when squeezed and by +1 meV when stretched, so dE/d ln V is 0.11 eV and dE/dP is −10.6 meV per GPa. The two sides differ, so that slope is rough.", "The least direct gap changes by −7 meV when squeezed and by +7 meV when stretched, so its dE/d ln V is 0.33 eV and its dE/dP is −33.9 meV per GPa.", "A slope of under 1 eV in the volume is within the method's error, so even its sign is unsure."]}, "run_times": {"this_property": ["r²SCAN relaxation in a fixed cell, 9 runs (12 atoms, 200 k-points): from 12 s (2 steps) to 49 s (8 steps) on 16 vCPUs (Intel Xeon), summing to 3.5 min.", "r²SCAN single point with band energies, 3 runs (12 atoms, 48 k-points, bands at 54 k-points): 14 to 15 s each on 4 vCPUs (Intel Xeon), summing to 44 s.", "Together these used 60 vCPU-minutes."]}}